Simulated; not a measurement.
{"formula": "RbSrScCl6", "space_group": "P-31c", "property": "spin–orbit splittings at the band edges", "method": {"name": "r²SCAN with spin–orbit coupling", "program": "dft", "known_error": "In our tests on 11 semiconductors with no atom heavier than tellurium, r²SCAN's split-off energies were typically 5% under the measured ones (in Carrier and Wei, arXiv:cond-mat/0403409), while its gaps are usually too narrow, and its spin splittings have had only one test against measurement (Sakano et al., arXiv:1205.3005)."}, "notes": ["The bands, and so the gap, were made self-consistent with spin–orbit coupling, with no atom moved.", "The crystal has an inversion, which with time reversal keeps every level twofold, so no band's spins are split.", "Coordinates of k are in the reciprocal axes of the conventional cell.", "The remaining notes are on the crystal's structure and ground state.", "The gap of a halide in r²SCAN+rVV10 is typically 25 to 35% too narrow, by our tests."], "values": {"r²SCAN_gap_without_the_coupling_eV": 4.72, "r²SCAN_gap_with_the_coupling_eV": 4.71, "valence_top_at": "near k = (0.67, −0.33, 0.25)", "conduction_bottom_at": "M", "valence_spin_splitting_meV": 0, "valence_spin_splitting_coefficient_α_eV_Å": 0, "conduction_spin_splitting_meV": 0, "conduction_spin_splitting_coefficient_α_eV_Å": 0}, "structure": {"cell": {"a": 7.149, "c": 13.051}, "sites": [["Rb", "2b", 0, 0, 0], ["Sr", "2c", "1/3", "2/3", 0.25], ["Sc", "2d", "2/3", "1/3", 0.25], ["Cl", "12i", 0.0401, 0.3925, 0.6386]], "relaxed_in": "r²SCAN+rVV10", "starting_structure": "a calculated one from the Alexandria database"}, "ground_state": {"method": "r²SCAN+rVV10", "program": "dft", "energy_above_hull_meV_per_atom": 51, "magnetic_order": "none"}, "notes_on_the_results": {"notes": ["Without the coupling, neither edge is a threefold level that lies clear of the other bands, so no split-off energy is given."]}, "run_times": {"this_property": ["r²SCAN single point, 2 runs (18 atoms): 13 s (32 k-points) and 17 s (75 k-points) on 4 vCPUs (Intel Xeon).", "r²SCAN single point with band energies, 3 runs (18 atoms, 32 k-points): from 11 s (bands at 42 k-points) to 19 s (bands at 30 k-points) on 16 vCPUs (Intel Xeon), summing to 42 s.", "r²SCAN+SOC single point with band energies (18 atoms, 32 k-points, with a search for the band edges over many further k-points): 29 s on 16 vCPUs (AMD EPYC).", "Together these used 21 vCPU-minutes."]}}